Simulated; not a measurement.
{"formula": "Na3NdTm2Se6", "space_group": "C2/m", "property": "refractive index and optical absorption", "method": {"name": "r²SCAN+rVV10 by independent particles, moved to HSE06's gap, without excitons, local fields, phonons or spin–orbit coupling", "program": "our DFT code", "known_error": "We have no test with 4f electrons held in the core, and in our tests on 54 other crystals with direct gaps over 1.2 eV, it missed the refractive index measured below the gap by 3% on average."}, "notes": ["The 4f electrons of Nd and Tm are held in the core, so every transition from or to them is missing, and the real crystal can absorb light below these onsets.", "The onsets share the error of HSE06's gap. In our tests on six semiconductors with 4f electrons in the core, HSE06's gap was narrower than the measured one, mostly an edge of absorption, by 0.35 eV on average and by up to 0.6.", "Coordinates of k are in the reciprocal axes of the conventional cell.", "The remaining notes are on the crystal's structure and ground state.", "Nd and Tm are calculated as trivalent, with their 4f electrons held in the core, so those moments and levels are left out. Their PAW files are pslibrary's, regenerated with an added f projector that was set by agreement with VASP.", "Tm's empty 4f level may really lie below the conduction band, and narrow the gap.", "The gap in r²SCAN+rVV10 is usually too narrow, unless a real 4f level lies inside it."], "values": {"refractive_index_at_long_wavelengths": 2.37, "electronic_permittivity": 5.61, "refractive_index_at_589_nm": 2.52, "refractive_index_at_589_nm_by_polarisation": {"perpendicular to the ab plane": 2.4, "along b": 2.58, "along a": 2.58}, "birefringence_at_long_wavelengths": 0.135, "birefringence_at_589_nm": 0.183, "abbe_number": 11, "onset_of_direct_absorption_at_1_per_μm_eV": 3.51, "onset_above_band_gap_eV": 0.89, "onset_of_direct_absorption_at_10_per_μm_eV": 3.64, "direct_absorption_at_589_nm_per_μm": 0, "efficiency_of_an_ideal_solar_cell_0.5_μm_thick_by_direct_absorption_percent": 1.1}, "structure": {"cell": {"a": 7.13, "b": 12.352, "c": 7.267, "beta": 109.14}, "sites": [["Na", "2a", 0, 0, 0], ["Na", "4g", 0, 0.3357, 0], ["Nd", "2d", 0, 0.5, 0.5], ["Tm", "4h", 0, 0.167, 0.5], ["Se", "4i", 0.2327, 0, 0.7333], ["Se", "8j", 0.2503, 0.3275, 0.7328]], "relaxed_in": "r²SCAN+rVV10", "starting_structure": "a calculated one from the Alexandria database"}, "ground_state": {"method": "r²SCAN+rVV10", "program": "our DFT code", "energy_above_hull_meV_per_atom": 6, "magnetic_order_without_4f_moments": "none"}, "notes_on_the_results": {"notes": ["Every transition is moved up by 0.49 eV, which makes the least direct gap 3.12 eV, as in HSE06. The band gap in HSE06 is 2.62 eV, and without phonons nothing is absorbed between the two.", "The transition across r²SCAN+rVV10's least direct gap, at the zone-boundary point k = (0.5, 0.5, −0.5), is weak: its Kane energy 2|p|²/m is 0.03 eV, as a mean over polarisations. The first transition at that point whose mean Kane energy is 1 eV or more lies 0.43 eV higher.", "Direct absorption that is under 1 per μm, but can still matter in a thick piece, begins at the least direct gap of 3.12 eV.", "The polarisations' onsets lie close together: their spread, from where one reaches 1 per μm to where all do, is 0.08 eV.", "Up to 10 eV, the mean ε₂, smoothed by 0.1 eV, has peaks of 11 at 4.0 eV and 10 at 6.7 eV.", "Sunlight (AM1.5G) offers 4.9 mA/cm² above the band gap of 2.62 eV, of which a film 500 nm thick on a mirror, with no reflection at its front, absorbs 0.5 by direct transitions. With only the radiative loss of a perfect absorber with that gap, a film's efficiency would be 1.1%. With so indirect a gap a real film also absorbs with a phonon's help, as silicon does, and could be far more efficient."]}, "run_times": {"this_property": ["Our DFT code, HSE06 single point with band energies (12 atoms, 36 k-points, bands at 3 k-points): 2.1 min on 16 vCPUs (Intel Xeon).", "Our DFT code, r²SCAN+rVV10 single point with independent-particle optics (12 atoms, 4×4×4 k-mesh, 149 bands, k·p interpolation between the k-points): 62 s on 4 vCPUs (AMD EPYC).", "Our DFT code, r²SCAN+rVV10 single point with independent-particle optics (12 atoms, 4×4×4 k-mesh, 1 k-point for the optics, 40 empty bands): 21 s on 4 vCPUs (AMD EPYC).", "Together these used 39 vCPU-minutes."]}}